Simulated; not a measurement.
{"film": "amorphous Ga–Zn oxide (Ga:Zn = 1:2)", "defect": "an oxygen vacancy", "method": "Plane-wave PAW DFT in VASP 6.6.1, with the potentials In_d, Ga_d_GW, Zn, O and H, at 450 eV, in a periodic amorphous cell of about 72 metal atoms, made self-consistent at the one k-point (¼, ¼, ¼). Each run begins with a rough one in PBEsol, which in a charged cell gives a BRMIX warning, as it starts from neutral atoms. Every run is a single point at a structure that r²SCAN relaxed in our DFT code, in a cell that a learned potential had quenched. A defect's structure is a minimum from a search about one site. It needn't be the lowest there, nor its charge the stable one. The cell has one defect for about 100 O, and a uniform background cancels any charge. Its O are matched to the perfect film's by the least movement, which also names any vacant site, and a distance from the defect is from the nearest of that site and its H. r²SCAN and LAK are meta-GGAs, and HSE06 is a screened hybrid. A shift is a core electron's binding energy, as XPS sees it, less its element's mean in the perfect cell. An initial-state shift has no hole, and is that of the depth of r²SCAN's 1s level, for the metals too. A shift with the hole comes from the cost in total energy of taking an electron from one atom's O 1s, In 3d, Ga 2p or Zn 2p shell and out of the cell, while the valence electrons relax, without spin, and the atoms and the other core electrons are held. That cost less the 1s level's depth is set against its mean over eight O, or two atoms of that metal, drawn at random from the perfect cell, and the difference is added to the initial-state shift. A defect's cell is aligned with the perfect one on the levels of the half of the atoms that lie furthest from the defect. The atoms described are any hydroxyl's O, the nearest metal to any H on metal and, where electrons are trapped, the nearby metal or pair of metals whose spheres gain most s electrons in r²SCAN. Beside an H, those must also match the metals that hold the electrons in our DFT code. If that leaves no O or no metal, the most changed one is added, which is that within 4 Å whose 1s level the defect moves most, up or down. In, Ga and Zn count as bonded to O within 2.65, 2.35 and 2.5 Å, and to H within 2.45, 2.2 and 2.25, and H to O within 1.3.", "film's_making": "The film is modelled by 7 cubic, periodic and stoichiometric cells of 156 atoms, with no surface and no hydrogen of their own. A learned potential cooled each from a melt, at 30 K/ps from 1,900 to 700 K, at no pressure. Most compositions were cooled more slowly, but those like this one then tend to crystallise. 1 more of this film's cells was dropped for beginning to crystallise. r²SCAN relaxed the cells to zero pressure, though a cube keeps a shear stress of about 1 GPa, and aged them: it put a vacancy (neutral, and +2) or a proton at each O, or a hydride beside each metal atom, relaxed, undid that and relaxed again, and kept any form that was over 0.04 eV lower with no O–O or metal–metal bond. A wider search can still find lower ones. A sputtered or ALD film isn't made so, and its structure may differ.", "known_errors": "An initial-state shift can have the wrong sign beside a defect: in our first 450 or so defects, r²SCAN's hole added 0.4 to 1.0 eV at a hydroxyl, and took 0.3 to 1.0 eV from a metal with trapped electrons, 0.2 ± 0.1 from a hydride's metal and 0.1 ± 0.2 from an O beside a vacancy. Beside a charged defect that was alone, with no free carriers, the shifts would be roughly 0.2 eV higher for each positive charge and lower for each negative one, which can be 100% of them, and that isn't added. The few drawn atoms leave the zero of the shifts with a hole unsure by about 0.04 eV, or 8% of a shift of 0.5 eV. In five defects' cells, a cutoff of 600 eV or four k-points moved r²SCAN's shifts by at most 0.01 eV, or 2% of their mean size. Between gases, such shifts were within about 5% of those of PySCF with all electrons, though each metal had only two or three gases. No larger cell was tried, and no second code has repeated a film.", "lab_check": "Against hydroxyls' measured O 1s shifts in eight crystalline hydroxides and oxyhydroxides, r²SCAN's were 14% (0.16 eV) off on average, mostly too small, which passes our bar of 25%. LAK's and HSE06's were 12% off. In amorphous InGaZnO₄, ZnGa₂O₄ and ZnAl₂O₄, seven separations of O 1s from a metal's line, less the same in that metal's own oxide, were 92% (0.23 eV) off in r²SCAN, which misses that bar, though the sources themselves scatter by 0.1 to 0.3 eV. The shifts of metal–metal bonds in GaSe and InSe had the right sign and were 33% too small, but are too few for a test. No shift at a vacancy or a hydride was checked.", "series": "XPS shifts: oxygen vacancies in amorphous Ga–Zn oxide (Ga:Zn = 1:2)", "cell": {"name": "cell 4, site 104", "atoms_with_no_defect": "Ga24 Zn48 O84", "side_Å": 12.56, "film's_density_g/cm³": 5.14}, "charge": "+2", "metals_about_the_vacant_site_in_the_perfect_film": "Zn4", "atoms_within_4_Å_of_the_defect_or_described_below,_by_their_numbers_in_this_cell,_xyz_in_Å": "the vacant site: 0.00 0.00 0.00; O 122: 1.77 0.60 -0.12; Zn 62: 1.04 0.03 1.62; Zn 41: 1.27 -0.48 -1.63; Zn 40: -2.10 0.36 1.13; O 118: -0.46 0.97 2.24; O 89: 0.92 1.09 -2.60; O 93: -2.20 1.99 0.32; Zn 49: 1.26 2.46 -1.15; O 124: -2.52 -1.43 1.47; Zn 37: -0.87 2.82 1.53; O 78: 1.43 -2.28 -1.97; O 101: 1.59 -1.55 2.55; O 108: 0.42 -3.41 0.58; O 145: -1.72 -2.90 -1.10; Ga 18: 3.24 1.44 0.72; Zn 34: -1.56 -3.14 0.93; O 99: 0.34 3.64 0.10; O 87: 2.71 0.94 2.40; Ga 12: -0.03 -3.40 -1.62; Ga 0: 1.95 -3.08 1.59", "atoms": [{"line": "O 1s of atom 93", "is": "the most changed O within 4 Å", "neighbours_(and_how_many_O_each_metal_has)": "Zn at 1.83 Å (3 O), Zn at 1.90 Å (4 O), Zn at 1.98 Å (4 O)", "from_the_defect_Å": 2.98, "in_the_perfect_film": "Zn at 1.89 Å (3 O), Zn at 1.98 Å (4 O), Zn at 2.08 Å (4 O), Zn at 2.12 Å (4 O)", "moved_from_there_Å": 0.28, "initial-state_shift_in_r²SCAN_eV": -0.63, "of_which_the_change_from_the_perfect_film_eV": -0.88, "shift_with_the_hole_eV": {"r²SCAN": -0.75, "LAK": -0.75, "HSE06": -0.78}}, {"line": "Zn 2p of atom 41", "is": "the most changed metal within 4 Å", "neighbours": "O at 1.84, 1.87 and 1.92 Å; nearest metal Zn at 2.98 Å", "from_the_defect_Å": 2.12, "in_the_perfect_film": "O at 1.89, 1.92, 2.02 and 2.03 Å; nearest metal Zn at 2.74 Å", "moved_from_there_Å": 0.24, "initial-state_shift_in_r²SCAN_eV": 0.98, "of_which_the_change_from_the_perfect_film_eV": 0.92, "shift_with_the_hole_eV": {"r²SCAN": 0.84, "LAK": 0.81, "HSE06": 0.9}}], "other_atoms_within_4_Å": {"columns": "the atom (and its neighbours), its distance from the defect in Å, its initial-state shift in r²SCAN, and the change in that from the perfect film, in eV", "rows": ["O 122 (GaZn3, was Ga2Zn2) 1.87 0.40 0.38", "Zn 62 (4 O) 1.92 0.02 0.12", "Zn 40 (3 O) 2.41 0.76 -0.17", "O 118 (Zn4) 2.48 -0.05 0.36", "O 89 (Zn4) 2.96 0.24 0.14", "Zn 49 (5 O, was 4 O) 3.00 0.33 -0.21", "O 124 (Zn4) 3.25 0.63 -0.18", "Zn 37 (4 O) 3.32 -0.36 -0.27", "O 78 (GaZn3) 3.33 0.62 0.18", "O 101 (GaZn3) 3.38 0.38 -0.04", "O 108 (Ga2Zn2) 3.49 0.15 -0.05", "O 145 (Ga2Zn) 3.54 -0.02 -0.05", "Ga 18 (4 O) 3.62 0.23 0.26", "Zn 34 (4 O) 3.62 -0.17 -0.17", "O 99 (Zn4) 3.65 0.47 -0.04", "O 87 (GaZn3) 3.74 0.24 0.13", "Ga 12 (5 O) 3.76 0.11 -0.07", "Ga 0 (4 O) 3.98 -0.02 -0.10"]}, "initial-state_shifts_in_r²SCAN_of_the_cell's_83_O": {"mean_change_from_the_perfect_film_of_the_11_within_4_Å_eV": 0.0, "greatest_eV": {"here": 0.83, "at_the_same_sites_in_the_perfect_film": 0.81}, "number_over_+0.8_eV": {"here": 2, "at_the_same_sites_in_the_perfect_film": 1}}, "rough_addition_to_the_shifts_beside_the_defect_if_it_were_alone,_with_no_background_or_free_carriers,_as_a_point_charge_in_the_film's_calculated_static_permittivity_eV": 0.5, "mean_seconds_for_one_hole_on_16_vCPUs,_with_the_last_two_starting_from_r²SCAN's_orbitals": {"the start in PBEsol": 263, "r²SCAN": 295, "LAK": 320, "HSE06": 2694}, "run_times": ["r²SCAN ground state, with core levels and field gradients, in VASP, 2 runs (155 to 156 atoms): 521 to 664 s each on 16 vCPUs (AMD EPYC, Intel Xeon).", "single points with a core hole in r²SCAN, then LAK, then HSE06, in VASP, 2 runs (155 atoms): 3,185 to 3,962 s each on 16 vCPUs (AMD EPYC).", "LAK ground state, with core levels and field gradients, in VASP (155 atoms): 680 s on 16 vCPUs (AMD EPYC).", "HSE06 ground state, with core levels and field gradients, in VASP (155 atoms): 2,127 s on 16 vCPUs (Intel Xeon)."]}